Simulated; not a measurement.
{"formula": "WSe2", "space_group": "C2/m", "property": "relaxed structure and formation energy", "method": {"name": "r²SCAN+rVV10", "program": "our DFT code", "known_error": "On layered crystals in our tests, it missed measured formation enthalpies by 0.08 eV per atom and volumes by 1.9% on average. Its competing phases and elements may have used any of our builds. Put on one zero, their energies agreed within 0.13 meV per atom in nine of ten, but about one magnetic run in fifty ended in another state."}, "notes": ["A learned potential took the relaxation's first steps, and DFT finished it. No distortion of lower symmetry was looked for, except any that an order of spins or orbitals brings, so the crystal may be unstable against one.", "The values with spin–orbit coupling rest on a further run, with no atom moved. All the others leave it out. In our tests on six compounds, our DFT code and VASP differed by 0.01 eV per atom on average in the coupling's effect on the formation energy.", "The hull is built from a list of measured and predicted phases of these elements, in the same method. Most of those were relaxed by a learned potential and then loosely by DFT, which in a few left the potential's cell as it was.", "In our tests the cohesive energies of 22 transition metals missed by 0.4 eV per atom on average, and a compound carries its elements' errors in proportion.", "A label such as Se1 counts that element's sites, in the structure's order.", "The formation energy is relative to bcc W and trigonal Se.", "The list of phases keeps few compounds that are far from stable, so others may well be bound, and the lowest mixture would then be lower."], "caution": "Some of these results are doubtful; see the notes after them.", "values": {"formation_energy_eV_per_atom": -0.518, "energy_above_hull_meV_per_atom": 97, "cohesive_energy_eV_per_atom": 5.12, "band_gap_eV": 0.0, "states_at_fermi_level_per_eV_per_atom": 0.13, "unenhanced_sommerfeld_coefficient_mJ_per_K2_per_mol_of_atoms": 0.29, "density_g_per_cm3": 8.8, "volume_Å3_per_atom": 21.49, "magnetic_order": "none", "formation_energy_with_spin_orbit_eV_per_atom": -0.502, "band_gap_with_spin_orbit_eV": 0.0, "states_at_fermi_level_with_spin_orbit_per_eV_per_atom": 0.13, "dimensions_of_bonding": 2, "is_polar": false, "nearest_neighbours_Å": {"W–Se": 2.51}, "neighbours": {"W": "6 Se at 2.51 to 2.64 Å and 4 W (2 at 2.78 and 2 at 3.30 Å) [WSe₆ octahedron, angles 78 to 113°]", "Se1": "3 W (2 at 2.61 and 1 at 2.64 Å)", "Se2": "3 W (2 at 2.51 and 1 at 2.54 Å)"}, "lowest_mixture_of_other_formulas": [{"formula": "Se", "share_of_atoms": 0.667}, {"formula": "W", "share_of_atoms": 0.333}], "energy_above_that_mixture_meV_per_atom": -518}, "measured": ["Measured on WSe2 (2H): band gap 1.2 eV (indirect, bulk, approximate).", "Measured on WSe2 (2H): band gap 1.2 eV (indirect, bulk).", "Measured on WSe2 (2H, P63/mmc): band gap 1.3 eV (time-resolved ARPES).", "Measured on WSe2 (P63/mmc): cohesive energy 5.13 eV per atom (heats of formation).", "Measured on WSe2 (hexagonal, P63/mmc): density 9.2 g/cm³ (298 K).", "Measured on WSe2 (P63/mmc): formation enthalpy -185.3 kJ/mol (298 K).", "Measured on WSe2 (P63/mmc): formation enthalpy -190.2 kJ/mol (298.15 K, third-law evaluation of vapour pressures at 1173-1423 K, uncertainty 10 kJ/mol, Knudsen effusion).", "Measured on WSe2 (P63/mmc): volume 20.26 Å³/atom (diffraction)."], "structure": {"cell": {"a": 13.57, "b": 3.297, "c": 5.905, "beta": 102.6}, "sites": [["W", "4i", 0.2437, 0, 0.3078], ["Se", "4i", 0.1451, 0, 0.8701], ["Se", "4i", 0.3916, 0, 0.6567]], "relaxed_in": "r²SCAN+rVV10", "before_relaxation": {"source": "a calculated one from the Alexandria database", "space_group": "C2/m", "cell": {"a": 14.741, "b": 3.307, "c": 5.965, "beta": 102.3}, "sites": [["W", "4i", 0.2444, 0, 0.3074], ["Se", "4i", 0.1526, 0, 0.8724], ["Se", "4i", 0.3815, 0, 0.6543]]}}, "notes_on_the_results": {"notes": ["The states at the Fermi level are averaged over about 0.1 eV. Its bands overlap so little that this average may be what gives it most of them, so they and the Sommerfeld coefficient are only rough.", "Through its 6 Se, W shares edges with 6 W.", "The strongest bonds, judged by their lengths, form layers, and the shortest contact between those is Se–Se at 3.77 Å.", "The crystal lies 97 meV per atom above another structure of this formula, a measured one (COD 9012193) in space group P6_3/mmc. That structure has a formation energy of −0.614 eV per atom and 20.7 Å³ per atom, and is listed with 6 atoms in its primitive cell. On its own mesh of k-points, that structure's gap is 1.1 eV in r²SCAN+rVV10.", "No lower state came from starting with parallel spins.", "It has no gap, as the valence and conduction bands overlap, by at least 0.06 eV.", "With spin–orbit coupling any gap is at most 0.02 eV.", "Its bands, in r²SCAN+rVV10, touch or overlap only slightly, and that functional can close a real gap."]}, "run_times": {"relaxation_and_ground_state": ["The learned potential PET-MAD, first guess at the structure, which DFT may not use (6 atoms): 14 s on 4 vCPUs (AMD EPYC).", "Our DFT code, r²SCAN+rVV10 single point, 2 runs (6 atoms): 13 s (80 k-points, spin-polarised) and 20 s (270 k-points, light settings) on 4 vCPUs (Intel Xeon).", "Our DFT code, r²SCAN+rVV10 single point, 2 runs (6 atoms, 270 k-points, spin-polarised, light settings): 13 to 24 s each on 16 vCPUs (Intel Xeon).", "Our DFT code, r²SCAN+rVV10 relaxation, 2 runs (6 atoms): 16 s (336 k-points, 10 steps) and 27 s (756 k-points, 7 steps) on 16 vCPUs (Intel Xeon).", "Our DFT code, r²SCAN+rVV10 single point with band energies, 3 runs (6 atoms, 405 k-points): from 13 s (bands at 59 k-points) to 22 s (bands at 1,578 k-points) on 16 vCPUs, summing to 53 s.", "Our DFT code, r²SCAN+rVV10 single point with band energies (6 atoms, 405 k-points, bands at 45 k-points): 28 s on 4 vCPUs (Intel Xeon).", "Our DFT code, r²SCAN+rVV10 single point with density of states (6 atoms, 135 k-points, 1,080-point k-mesh for the density of states): 14 s on 16 vCPUs (Intel Xeon).", "Our DFT code, r²SCAN+rVV10+SOC single point with density of states (6 atoms, 135 k-points, 1,080-point k-mesh for the density of states): 2.2 min on 16 vCPUs (Intel Xeon).", "Our DFT code, r²SCAN+rVV10+SOC single point with band energies (6 atoms, 135 k-points, bands at 12 k-points): 10 s on 16 vCPUs (Intel Xeon).", "Together these used 82 vCPU-minutes."]}}